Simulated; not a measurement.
{"formula": "ScAg3Zn8", "space_group": "P3m1", "property": "plasma frequency and Fermi velocity", "method": {"name": "r²SCAN", "program": "The DFT code and BoltzTraP2 26.3.1", "known_error": "In our tests on 28 metals, its plasma frequencies missed the measured ones by 13% in the median and were mostly too high, most of all in the magnets Fe and FeSn, at 1.7 and 2.6 times the measured."}, "notes": ["BoltzTraP2 interpolated the bands from 357 irreducible k-points. The sums over the Fermi surface are at 300 K, without spin–orbit coupling. The plasma frequency is Drude's, unscreened. All electrons are taken to have one mean free path λ, which isn't calculated. Correlations that make electrons heavier are left out."], "structure": {"cell": {"a": 5.033, "c": 8.436}, "sites": [["Sc", "1a", 0, 0, 0], ["Ag", "1a", 0, 0, 0.3661], ["Ag", "1b", "1/3", "2/3", 0.4996], ["Ag", "1b", "1/3", "2/3", 0.8793], ["Zn", "1c", "2/3", "1/3", 0.4436], ["Zn", "1c", "2/3", "1/3", 0.9401], ["Zn", "3d", 0.4978, 0.5022, 0.1949], ["Zn", "3d", 0.8367, 0.1633, 0.6886]], "relaxed_in": "r²SCAN", "starting_structure": "a calculated one, made by putting other elements into a structure from the Materials Project or the Crystallography Open Database and relaxing it with the learned potential PET-OMat"}, "values": {"plasma_frequency_eV": 3.91, "rms_fermi_velocity_1e5_m_per_s": 5.01, "resistivity_times_mean_free_path_1e-16_ohm_m2": 17.3, "lowest_plasma_frequency_eV": 3.48, "highest_plasma_frequency_eV": 4.65, "resistivity_times_mean_free_path_along_best_axis_1e-16_ohm_m2": 13.2, "resistivity_times_mean_free_path_along_worst_axis_1e-16_ohm_m2": 20.5}, "ground_state": {"method": "r²SCAN", "program": "dft", "energy_above_hull_meV_per_atom": 32, "magnetic_order": "none"}, "notes_on_the_results": {"notes": ["The plasma frequency is 3.48 eV in the ab plane and 4.65 along c, with a root mean square of 3.91. On their own k-mesh, these sums have 0.36 states per eV and atom at the Fermi level.", "The resistivity times λ is 20.5 × 10⁻¹⁶ Ω m² in the ab plane and 13.2 along c, with a harmonic mean of 17.3."]}, "run_times": {"this_property": ["r²SCAN single point with band energies (12 atoms, 288 k-points, bands at 54 k-points): 23 s on 4 vCPUs (AMD EPYC).", "r²SCAN single point with band energies, 4 runs (12 atoms, 288 k-points): from 16 s (bands at 147 k-points) to 32 s (bands at 320 k-points) on 16 vCPUs (AMD EPYC), summing to 1.9 min.", "BoltzTraP2, band interpolation and Boltzmann transport, 3 runs (12 atoms, 4 bands): from 4 s (54 irreducible k-points) to 7 s (357 irreducible k-points) on 4 vCPUs (AMD EPYC), summing to 16 s.", "Together these used 32 vCPU-minutes."]}}